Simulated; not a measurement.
{"material": "amorphous SiO₂/largely crystalline HfO₂ with an oxide layer of 75% Nb and 25% Ba", "family": "dipole layers between amorphous silica and largely crystalline hafnia", "design": {"dopant": "Nb", "codopant": "Ba", "share": 25}, "added_cations_1e14_per_cm2": {"Ba": 1.81, "Nb": 5.44}, "method": "Learned potentials made this structure. NEP89 quenched the two films, and PET-MAD relaxed them, and then, with every mass set to 25 u, melted the middle of the stack at 5000 K, held it at 3200 K for 4.5 ps, cooled it to 1400 K in 9 ps and then to 100 K, and relaxed it. r²SCAN at 500 eV (PAW, Γ point, dipole correction) then relaxed it for up to 12 steps, towards 0.12 eV/Å. Atoms tagged 0 stayed where the potentials put them, and those tagged 2 moved as one body. The undoped stacks' and crystalline oxides' values were calculated beforehand in the DFT code, with the same PAW files. A threshold shift is the vacuum step of a blank, which is the same stack with a layer of HfO₂, less this stack's.", "check_against_measurements": "This method missed its check: for six elements, differences between mean shifts were 0.32 V off, where 0.25 was allowed and predicting no change gives 0.44. That supports a large change's direction, and not its size. The other quantities are unchecked. No measured shift was compared for Ba. No measured shift was compared for Nb.", "limits": "There is no silicon channel, gate metal or fixed charge, and the layer was put at the interface by hand. The potentials have no explicit long-range electrostatics. PET-MAD's energies favour large dipoles more than r²SCAN's do, so it probably exaggerates differences between layers. The slab's free faces can set its gap. The melt's height is fixed by an assumed volume for each oxide, which the added thickness mostly repeats.", "note": "This is one small glass. Its step scatters from glass to glass by 0.6 to 1.2 V, depending on the layer, so only the mean of many is a prediction. A state's shares are as the DFT code divides it among the atoms, and another division would give other shares.", "zero_of_the_shifts": "The blank only adds HfO₂ to HfO₂, which should shift nothing, yet its vacuum step lies 0.26 ± 0.05 V from that of the stack with no layer, for an unknown cause. So the zero of these shifts is unsure by about that much, and those from the blank were mostly more negative than the measured ones.", "threshold_shift_of_all_cells_V": {"mean": -0.672, "standard_error": 0.066, "cells": 127, "mean_from_the_stack_with_no_layer": -0.406}, "r2SCAN": {"vacuum_step_hafnia_less_silica_eV": -1.02, "slab_gap_eV": 3.654, "highest_filled_state_shares": {"O": 0.95, "Si": 0.0, "Hf": 0.04, "Nb": 0.0, "Ba": 0.0}, "lowest_empty_state_shares": {"O": 0.33, "Si": 0.03, "Hf": 0.0, "Nb": 0.63, "Ba": 0.01}, "threshold_shift_V": -0.27, "largest_force_left_eV_per_angstrom": 1.111, "dopants": {"Ba": {"effective_coordination_number": 5.33, "oxygen_bond_angstrom": 2.677, "share_of_its_oxygens_on_Si": 0.0, "share_of_its_oxygens_on_Hf": 0.45}, "Nb": {"effective_coordination_number": 4.17, "oxygen_bond_angstrom": 1.893, "share_of_its_oxygens_on_Si": 0.32, "share_of_its_oxygens_on_Hf": 0.4}}, "Si_O_Si_bridges": 44, "oxygens_on_one_Si": 8, "O_O_bonds": 0}, "structure_from_the_learned_potentials": {"cell_angstrom": [10.5, 10.5, 30.0], "elements": "O O O Si O Si Si Si Si O O O Si O O Si O O Si O Si O O Si O Si O Si O Si O O O O O Si O O Si O Si O O O O O O Si O O O O O O O Si O Si Si Si Si O Si O O O O O Si O O O O Hf O Hf Hf O O O O O O O O O Hf Hf O O O Hf O Hf O O O O Hf O Hf O O O Hf O Hf Hf O O O O Hf Hf Hf O Hf Hf O Hf O O O Hf Hf Hf O O O Hf O Hf O O O O O O O O Hf O O O Nb O Nb O O O O Ba Ba O O Nb O O O O Nb Nb O O O Nb O O O", "tags": "1010011110010111110000110000100011111101010100100001000111101011010101002212212212222111212111222221221121112122122111121111221212211121211112221111111111111111111111111", "positions_angstrom": [[2.765, 5.372, 10.411], [8.64, 5.703, 7.741], [2.097, 9.789, 9.323], [5.654, 4.928, 6.931], [6.681, 10.021, 9.041], [5.944, 0.924, 9.289], [0.258, 5.327, 13.47], [3.087, 5.434, 12.004], [1.6, 4.814, 9.427], [6.353, 4.644, 8.378], [8.553, 8.902, 7.623], [1.52, 2.697, 12.435], [1.719, 0.686, 8.722], [9.802, 1.868, 11.273], [8.077, 6.042, 12.093], [9.194, 0.375, 11.379], [4.646, 0.536, 10.2], [10.115, 9.891, 12.26], [2.967, 1.622, 6.153], [2.766, 3.223, 5.842], [8.082, 9.222, 9.12], [2.188, 3.916, 8.211], [8.07, 7.985, 10.192], [0.733, 2.534, 11.028], [8.873, 7.211, 5.594], [7.969, 4.474, 8.588], [9.904, 9.843, 5.582], [2.728, 4.519, 6.795], [6.781, 5.112, 17.183], [0.227, 0.651, 6.123], [0.451, 7.987, 6.963], [4.494, 1.259, 5.659], [7.383, 3.417, 12.35], [9.073, 10.29, 9.879], [8.397, 4.421, 10.129], [2.576, 8.309, 9.591], [1.568, 1.629, 10.005], [5.957, 7.009, 11.249], [8.563, 2.838, 6.2], [3.136, 0.646, 12.408], [8.208, 5.837, 6.17], [6.758, 1.995, 10.206], [2.876, 1.287, 7.747], [5.406, 1.567, 12.465], [8.455, 3.114, 7.814], [5.592, 3.574, 6.066], [1.776, 8.908, 13.814], [9.53, 8.482, 6.409], [0.432, 0.506, 7.738], [6.58, 5.996, 6.123], [1.726, 0.815, 5.461], [1.567, 7.893, 10.834], [4.114, 5.325, 7.057], [0.811, 6.047, 8.75], [7.326, 1.817, 5.785], [7.46, 7.438, 11.622], [4.977, 9.282, 12.275], [4.548, 0.249, 11.794], [4.659, 7.854, 11.563], [1.43, 6.865, 7.498], [6.888, 1.986, 11.82], [1.761, 5.754, 6.346], [8.426, 4.534, 11.746], [0.571, 3.954, 10.291], [8.563, 4.352, 5.514], [3.694, 6.878, 12.407], [5.712, 1.647, 7.898], [4.066, 8.259, 10.138], [5.797, 2.002, 6.327], [7.497, 8.432, 12.877], [2.737, 7.598, 8.128], [9.898, 2.016, 5.819], [8.272, 3.025, 22.726], [9.745, 10.024, 24.11], [6.214, 6.997, 15.124], [9.747, 3.024, 24.111], [1.908, 8.274, 23.007], [7.243, 2.958, 18.925], [0.541, 4.772, 24.478], [3.021, 6.524, 22.723], [6.822, 1.308, 20.925], [5.742, 6.526, 22.529], [8.6, 1.275, 24.539], [3.349, 4.774, 24.537], [8.27, 6.527, 22.727], [0.189, 4.917, 15.007], [5.592, 10.086, 20.508], [5.5, 6.441, 20.465], [0.54, 8.274, 24.481], [5.691, 10.061, 15.065], [5.741, 10.024, 22.53], [3.051, 8.226, 19.058], [4.339, 1.34, 20.601], [0.263, 6.489, 20.352], [0.495, 3.023, 22.523], [5.789, 1.273, 24.486], [3.023, 3.024, 22.722], [8.601, 8.276, 24.539], [4.495, 3.023, 24.113], [0.852, 2.253, 16.059], [7.158, 1.275, 23.014], [3.348, 1.275, 24.536], [9.689, 4.105, 17.711], [4.257, 3.051, 18.728], [7.16, 4.775, 23.013], [8.776, 1.296, 17.093], [2.925, 4.733, 19.104], [8.263, 8.31, 19.357], [0.492, 10.023, 22.524], [2.393, 4.632, 17.081], [0.493, 6.524, 22.524], [8.602, 4.776, 24.538], [5.741, 6.9, 17.127], [7.156, 8.275, 23.016], [1.91, 4.772, 23.007], [1.608, 1.208, 20.818], [8.115, 4.944, 18.767], [3.037, 1.281, 19.05], [6.896, 8.26, 20.962], [4.492, 10.023, 24.114], [4.377, 8.173, 20.556], [3.519, 0.83, 16.947], [6.924, 4.821, 20.723], [5.64, 3.012, 20.374], [1.909, 1.274, 23.007], [9.746, 6.524, 24.11], [9.561, 9.78, 18.714], [5.79, 4.773, 24.483], [9.577, 1.494, 19.993], [4.493, 6.522, 24.113], [5.744, 3.023, 22.529], [0.379, 9.98, 20.307], [9.668, 8.262, 20.781], [9.646, 4.666, 20.356], [3.348, 8.274, 24.535], [1.662, 4.757, 20.828], [0.54, 1.275, 24.478], [4.317, 10.023, 18.924], [1.675, 8.354, 20.804], [6.834, 6.799, 18.944], [0.315, 3.029, 20.424], [3.02, 10.024, 22.723], [8.269, 10.025, 22.726], [5.788, 8.274, 24.488], [8.073, 1.149, 18.684], [1.778, 9.979, 18.776], [7.044, 8.662, 14.823], [1.79, 5.284, 12.938], [6.67, 8.642, 17.026], [4.052, 4.154, 12.29], [3.485, 2.656, 14.696], [5.492, 3.082, 16.393], [0.284, 10.255, 16.332], [4.04, 8.324, 17.115], [1.634, 2.94, 18.888], [3.319, 2.509, 12.99], [8.725, 8.976, 15.301], [10.343, 6.89, 13.209], [7.798, 0.688, 12.169], [9.814, 4.346, 12.565], [0.709, 3.923, 16.607], [0.754, 8.394, 12.528], [4.372, 4.722, 20.641], [7.129, 10.009, 19.222], [4.313, 6.307, 18.646], [4.968, 10.143, 16.88], [6.174, 0.918, 17.514], [1.762, 6.566, 18.979], [9.363, 6.656, 18.801]]}, "structure_after_r2SCAN": {"cell_angstrom": [10.5, 10.5, 30.0], "elements": "O O O Si O Si Si Si Si O O O Si O O Si O O Si O Si O O Si O Si O Si O Si O O O O O Si O O Si O Si O O O O O O Si O O O O O O O Si O Si Si Si Si O Si O O O O O Si O O O O Hf O Hf Hf O O O O O O O O O Hf Hf O O O Hf O Hf O O O O Hf O Hf O O O Hf O Hf Hf O O O O Hf Hf Hf O Hf Hf O Hf O O O Hf Hf Hf O O O Hf O Hf O O O O O O O O Hf O O O Nb O Nb O O O O Ba Ba O O Nb O O O O Nb Nb O O O Nb O O O", "tags": "1010011110010111110000110000100011111101010100100001000111101011010101002212212212222111212111222221221121112122122111121111221212211121211112221111111111111111111111111", "positions_angstrom": [[2.848, 5.525, 10.288], [8.64, 5.703, 7.741], [2.086, 9.776, 9.304], [5.654, 4.928, 6.931], [6.681, 10.021, 9.041], [5.958, 0.931, 9.3], [0.521, 5.157, 13.428], [3.258, 5.376, 11.845], [1.655, 4.857, 9.417], [6.353, 4.644, 8.378], [8.553, 8.902, 7.623], [1.496, 2.532, 12.475], [1.719, 0.686, 8.722], [9.783, 1.989, 11.022], [8.188, 6.015, 12.013], [9.343, 0.447, 11.3], [4.692, 0.569, 10.272], [10.529, 10.177, 12.031], [2.967, 1.622, 6.153], [2.766, 3.223, 5.842], [8.082, 9.222, 9.12], [2.188, 3.916, 8.211], [8.122, 7.832, 9.941], [0.789, 2.535, 11.02], [8.873, 7.211, 5.594], [7.969, 4.474, 8.588], [9.904, 9.843, 5.582], [2.728, 4.519, 6.795], [7.728, 5.147, 16.767], [0.227, 0.651, 6.123], [0.451, 7.987, 6.963], [4.494, 1.259, 5.659], [7.479, 3.415, 12.349], [9.076, 10.244, 9.881], [8.464, 4.39, 10.108], [2.507, 8.286, 9.652], [1.643, 1.657, 9.988], [6.061, 7.114, 11.241], [8.563, 2.838, 6.2], [3.302, 0.681, 12.573], [8.208, 5.837, 6.17], [6.841, 1.97, 10.196], [2.876, 1.287, 7.747], [5.576, 1.558, 12.492], [8.455, 3.114, 7.814], [5.592, 3.574, 6.066], [1.99, 8.835, 13.712], [9.53, 8.482, 6.409], [0.432, 0.506, 7.738], [6.58, 5.996, 6.123], [1.726, 0.815, 5.461], [1.494, 7.923, 10.911], [4.114, 5.325, 7.057], [0.811, 6.047, 8.75], [7.326, 1.817, 5.785], [7.63, 7.389, 11.424], [5.091, 9.28, 12.31], [4.67, 0.271, 11.876], [4.714, 7.872, 11.58], [1.43, 6.865, 7.498], [7.021, 1.969, 11.805], [1.761, 5.754, 6.346], [8.556, 4.498, 11.728], [0.733, 4.016, 10.393], [8.563, 4.352, 5.514], [3.874, 6.754, 12.403], [5.712, 1.647, 7.898], [4.01, 8.272, 10.216], [5.797, 2.002, 6.327], [7.994, 8.535, 12.485], [2.737, 7.598, 8.128], [9.898, 2.016, 5.819], [9.195, 3.146, 22.227], [10.669, 10.144, 23.611], [7.044, 7.058, 14.664], [10.671, 3.145, 23.612], [2.832, 8.394, 22.508], [8.18, 3.047, 18.505], [1.465, 4.893, 23.979], [3.945, 6.644, 22.224], [7.753, 1.388, 20.41], [6.666, 6.646, 22.03], [9.524, 1.396, 24.04], [4.272, 4.895, 24.038], [9.193, 6.648, 22.228], [0.641, 4.688, 14.966], [6.535, 10.192, 20.02], [6.404, 6.545, 19.99], [1.464, 8.395, 23.982], [6.678, 10.074, 14.681], [6.665, 10.145, 22.03], [3.969, 8.351, 18.576], [5.26, 1.459, 20.153], [1.192, 6.624, 19.883], [1.418, 3.144, 22.024], [6.713, 1.394, 23.987], [3.947, 3.145, 22.223], [9.524, 8.397, 24.04], [5.419, 3.144, 23.614], [1.804, 2.178, 15.84], [8.082, 1.396, 22.515], [4.271, 1.396, 24.037], [10.736, 3.933, 17.794], [5.179, 3.152, 18.25], [8.084, 4.896, 22.514], [9.687, 1.391, 16.608], [3.854, 4.857, 18.635], [9.198, 8.409, 18.847], [1.416, 10.144, 22.025], [3.234, 4.727, 16.632], [1.416, 6.645, 22.025], [9.525, 4.897, 24.039], [6.759, 6.941, 16.69], [8.08, 8.396, 22.517], [2.834, 4.893, 22.508], [2.536, 1.328, 20.299], [9.024, 5.016, 18.427], [3.929, 1.402, 18.636], [7.831, 8.406, 20.454], [5.416, 10.144, 23.615], [5.308, 8.28, 20.041], [4.458, 0.936, 16.411], [7.83, 4.927, 20.236], [6.545, 3.104, 19.89], [2.833, 1.395, 22.508], [10.669, 6.645, 23.611], [10.473, 9.897, 18.225], [6.713, 4.894, 23.984], [10.5, 1.558, 19.55], [5.416, 6.643, 23.614], [6.668, 3.144, 22.03], [1.298, 10.119, 19.82], [10.597, 8.388, 20.274], [10.507, 4.887, 20.103], [4.271, 8.395, 24.036], [2.56, 4.874, 20.298], [1.464, 1.396, 23.979], [5.234, 10.189, 18.458], [2.615, 8.488, 20.313], [7.778, 6.879, 18.512], [1.131, 3.224, 19.853], [3.944, 10.145, 22.224], [9.193, 10.146, 22.227], [6.712, 8.395, 23.989], [9.001, 1.24, 18.203], [2.709, 10.086, 18.276], [7.972, 8.683, 14.464], [2.047, 4.997, 12.843], [7.962, 8.58, 16.495], [4.179, 4.024, 11.867], [3.879, 2.983, 14.476], [6.226, 3.245, 15.814], [1.176, 10.246, 15.884], [5.159, 8.448, 16.702], [2.588, 3.051, 18.407], [3.374, 2.603, 12.879], [9.832, 8.932, 14.335], [10.613, 6.687, 13.189], [7.996, 0.732, 12.186], [9.909, 4.273, 12.603], [1.604, 3.823, 16.417], [0.683, 8.457, 12.685], [5.286, 4.832, 20.18], [8.006, 10.092, 18.643], [5.267, 6.368, 18.138], [5.89, 10.312, 16.46], [7.101, 1.111, 17.004], [2.713, 6.707, 18.495], [10.297, 6.719, 18.315]]}, "run_times": ["melt and quench of 2 cells with the learned potential PET-MAD, 64 runs (169 atoms): 2,236 to 5,344 s each on 4 vCPUs (AMD EPYC, Intel Xeon).", "r²SCAN relaxation, 127 runs (169 atoms): 127 to 1,087 s each on 16 vCPUs (AMD EPYC, Intel Xeon).", "HSE06 single point, 4 runs (169 atoms): 777 to 958 s each on 16 vCPUs (Intel Xeon)."]}